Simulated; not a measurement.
{"formula": "Sr3Pd7Ag2", "space_group": "R-3m", "property": "plasma frequency and Fermi velocity", "method": {"name": "r²SCAN", "program": "The DFT code and BoltzTraP2 26.3.1", "known_error": "In our tests on 28 metals, its plasma frequencies missed the measured ones by 13% in the median and were mostly too high, most of all in the magnets Fe and FeSn, at 1.7 and 2.6 times the measured."}, "notes": ["BoltzTraP2 interpolated the bands from 98 irreducible k-points. The sums over the Fermi surface are at 300 K, without spin–orbit coupling. The plasma frequency is Drude's, unscreened. All electrons are taken to have one mean free path λ, which isn't calculated. Correlations that make electrons heavier are left out."], "values": {"plasma_frequency_eV": 3.06, "rms_fermi_velocity_1e5_m_per_s": 4.48, "resistivity_times_mean_free_path_1e-16_ohm_m2": 25.2, "lowest_plasma_frequency_eV": 2.58, "highest_plasma_frequency_eV": 3.27, "resistivity_times_mean_free_path_along_best_axis_1e-16_ohm_m2": 22.2, "resistivity_times_mean_free_path_along_worst_axis_1e-16_ohm_m2": 34.9}, "structure": {"cell": {"a": 5.543, "c": 26.908}, "sites": [["Sr", "3a", 0, 0, 0], ["Sr", "6c", 0, 0, 0.1396], ["Pd", "3b", 0, 0, 0.5], ["Pd", "18h", 0.166, 0.834, 0.2495], ["Ag", "6c", 0, 0, 0.3332]], "relaxed_in": "r²SCAN", "starting_structure": "a calculated one from the Alexandria database"}, "ground_state": {"method": "r²SCAN", "program": "dft", "energy_above_hull_meV_per_atom": 0, "magnetic_order": "none"}, "notes_on_the_results": {"notes": ["The plasma frequency is 3.27 eV in the ab plane and 2.58 along c, with a root mean square of 3.06. On their own k-mesh, these sums have 0.35 states per eV and atom at the Fermi level.", "The resistivity times λ is 22.2 × 10⁻¹⁶ Ω m² in the ab plane and 34.9 along c, with a harmonic mean of 25.2."]}, "run_times": {"this_property": ["r²SCAN single point with band energies (12 atoms, 196 k-points, bands at 42 k-points): 25 s on 4 vCPUs (AMD EPYC).", "r²SCAN single point with band energies, 2 runs (12 atoms, 196 k-points): 14 s (bands at 98 k-points) and 36 s (bands at 320 k-points) on 16 vCPUs (AMD EPYC).", "BoltzTraP2, band interpolation and Boltzmann transport, 2 runs (12 atoms, 7 bands): 4 s (42 irreducible k-points) and 4 s (98 irreducible k-points) on 4 vCPUs (Intel Xeon).", "Together these used 16 vCPU-minutes."]}}